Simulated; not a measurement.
{"series": "Selective deposition: Si(NCO)₄ [tetrakis(isocyanato)silane], with no inhibitor, on two surfaces. The first is each member in turn, and the second is amorphous SiO₂ with 4.1 OH per nm²", "what_changes": "the first surface", "about": "These values are gathered from the members' own records, and the series may have further members that aren't given here. A pair of members is compared in the methods that have both. The methods disagree on it if two put it in opposite orders, each by more than any stated margin, and it's otherwise too close to tell if one is within that margin. Signs are counted likewise. A percentage is null where the mean size is within the margin. Agreement between methods doesn't show that they're right.", "quantities": [{"quantity": "log₁₀ of the precursor's uptake on the first surface over that on the second, at 250 °C", "methods_and_checks": ["Plane-wave PAW DFT, on periodic slabs. Learned potentials quenched any glass and proposed the poses and paths, and r²SCAN+rVV10 refined the lowest, so it gives the structures, bond lengths and charges. The other functionals' energies are single points on those structures, with hybrids only where the slab has a gap. A lower pose or path may exist, and only a few sorts of first reaction were searched. Rates are by transition-state theory, with the precursor at 10 Pa, and some vibrations only estimated. They can't exceed the collisions, so methods that reach that limit agree whatever their barriers. The precursor's uptake is how often an empty site gains it for at least a second. Where the bound molecule stays that long, every collision is assumed to count, less any that a calculated saddle before that state turns back. Otherwise it's the collisions times the chance of its likeliest reaction that leaves its central atom there. It has a range where a product can fall back or carry that atom off, or where the whole molecule, if it ignored its neighbours, would fill most sites but leaves within a second, as the further step that uses that state up takes a second or no time. Where r²SCAN+rVV10 has a by-product leave within that second, its calculated exit is the further step, and gives no range. A method that gives a member such a range has no value for it, so the tallies leave it out, and can overstate the agreement. An H that splits off on a metal is assumed not to return. rev-vdW-DF2 and optB88-vdW are close kin, so their agreement shows little. A star marks what is bound to the surface, and ·H a molecule or ligand that has taken up a hydrogen. This method's transition states missed our check against measurements: r²SCAN+rVV10 put 18 of 19, mostly of small molecules on silicon and metals, lower against the gas than experiments do, and was off by 0.38 eV on average (76% of their mean size, or 3.7 decades in a rate at 250 °C), and rev-vdW-DF2 by 0.30 eV (59%). A second check judged r²SCAN+rVV10's mean errors by pass marks that we fixed beforehand. Its measurements are mostly of small molecules, and its desorptions mostly of weakly bound ones, near 200 K. The 55 free-energy barriers to desorption from metals were 22% off, mostly too high, which passes, but is no better than guessing one value for all (rev-vdW-DF2 was 30% off, mostly too low, and misses). Without Au and Ag r²SCAN+rVV10's error is 32%, which would miss. The 31 on bare oxides and graphite were 18% off, which passes (rev-vdW-DF2 was 29% off, and misses). The 20 prefactors of desorption were 1.5 decades off, mostly too high, which only just passes, but is no better than guessing one value for all. The 16 free-energy barriers to a first reaction on metals were 26% off, mostly too low, which misses (rev-vdW-DF2 was 26% off, mostly too low, and misses). The 14 free-energy barriers to a layer's decomposition on metals were 51% off, mostly too high, which misses, and is no better than guessing one value for all (rev-vdW-DF2 was 50% off, and misses). The worst was four times too high, in a perfect layer that left its fragments no free site, and 3 more layers gave no value. The 10 chances that a precursor reacts at a collision were 4.2 decades off, too high in 8, which misses, and is no better than guessing one value for all (rev-vdW-DF2 was 4.0 decades off, too high in 8, and misses). About half of those references are our estimates from the dose that saturates a face, whereas the calculation is for its best site. The 12 chances that H₂ or CH₄ reacts at a collision with a metal were 1.6 decades off, too high in 12, which passes (rev-vdW-DF2 was 1.0 decades off, too high in 10, and passes). The 43 full layers' densities were 27% off, which misses. On metals the outcome was right for 42 of 43 molecules that react on heating, and 18 of 27 that leave whole, which misses. Another 5 of its slowest cases hadn't ended. No rate was checked for a precursor of Mo, Ru or Hf, on a native oxide, or for any precursor on a layer. Such calculations failed our test of whether they predict a measured selectivity. A kinetic rule, which we fixed beforehand, turned their energies into a call of growth on one surface, on the other, or with no selectivity. It was right for 22 of 50 published cases (44%), where always saying “no selectivity” is right for 25. Of the 25 selective cases it got 6 and had 3 backwards, and it called 9 of the other 25 selective. Where all the functionals agreed it was right for 19 of 38. On 24 further cases it got 11, as does that same guess. This tests the slabs, the energies and that rule together, and says nothing of any one energy's accuracy. The simpler comparisons of rates that are given here weren't tested themselves, and neither they nor the methods' agreement should be read as a forecast of whether or where a film grows. Each surface is one small, ideal patch, which is taken to stay as it is. A rate is that of the most reactive site that was found, however scarce, so a face with few such sites can seem as reactive as one with many. Steps, grain boundaries, dirt, later reactions, the precursor's decomposition in the gas and the growth of nuclei are left out, so a ratio of first steps' rates isn't a film's selectivity."], "members": [{"member": "bare Cu(111)", "note": "By r²SCAN+rVV10, on Cu(111) the precursor is taken up by reacting (Si(NCO)₄ → Si(NCO)₃* + NCO*), at about 10^-5 s⁻¹. On Cu(111) part of that reaction's way has no calculated top, so the rate may be too high. On SiO₂ the precursor is taken up by reacting (O–H* + Si(NCO)₄ → O–Si(NCO)₃* + HNCO), at about 10^-5 s⁻¹. Its calculated uptake is within tenfold on the two by r²SCAN+rVV10, but at least tenfold faster on SiO₂ by rev-vdW-DF2 and optB88-vdW. It's under 10^-4 s⁻¹ on both by all 3 methods. Its reaction on Cu(111) has these doubts. Its saddle is DFT's version of a proposed path's top, and wasn't joined to the reactants and the product, so a higher one may lie on the way.", "r²SCAN+rVV10": 0.1}, {"member": "bare Mo(110)", "note": "By r²SCAN+rVV10, on Mo(110) the precursor binds by 5.2 eV and stays, and is assumed to be taken up at every collision, which is an upper limit, as any barrier on its way in is left out. On SiO₂ the precursor is taken up by reacting (O–H* + Si(NCO)₄ → O–Si(NCO)₃* + HNCO), at about 10^-5 s⁻¹. Its calculated uptake is at least tenfold faster on Mo(110) by all 3 methods.", "r²SCAN+rVV10": 9.5, "rev-vdW-DF2": 10.4, "optB88-vdW": 9.1}, {"member": "bare Ru(0001)", "note": "By r²SCAN+rVV10, on Ru(0001) the precursor binds by 2.9 eV and stays, and is assumed to be taken up at every collision, which is an upper limit, as any barrier on its way in is left out. On SiO₂ the precursor is taken up by reacting (O–H* + Si(NCO)₄ → O–Si(NCO)₃* + HNCO), at about 10^-5 s⁻¹. Its calculated uptake is at least tenfold faster on Ru(0001) by all 3 methods.", "r²SCAN+rVV10": 9.5, "rev-vdW-DF2": 10.4}], "agreement": {"margin": 1.0, "all methods": {"on_each_member's_sign": {"agree": 2, "disagree": 0}, "on_each_pair's_order": {"agree": 0, "disagree": 0, "too_close_to_tell": 1}}, "rev-vdW-DF2 against r²SCAN+rVV10": {"on_each_member's_sign": {"agree": 2, "disagree": 0}, "on_each_pair's_order": {"agree": 0, "disagree": 0, "too_close_to_tell": 1}, "mean_difference": 0.9, "mean_absolute_difference_as_percent_of_the_mean_size": 9.5, "mean_absolute_difference_in_changes_between_members_as_percent_of_their_mean_size": null}}}, {"quantity": "the precursor's binding energy on the first clean surface less that on the second, in eV, which is negative where the first binds it more strongly", "methods_and_checks": ["Plane-wave PAW DFT, on periodic slabs. Learned potentials quenched any glass and proposed the poses and paths, and r²SCAN+rVV10 refined the lowest, so it gives the structures, bond lengths and charges. The other functionals' energies are single points on those structures, with hybrids only where the slab has a gap. A lower pose or path may exist, and only a few sorts of first reaction were searched. This method's transition states missed our check against measurements: r²SCAN+rVV10 put 18 of 19, mostly of small molecules on silicon and metals, lower against the gas than experiments do, and was off by 0.38 eV on average (76% of their mean size, or 3.7 decades in a rate at 250 °C), and rev-vdW-DF2 by 0.30 eV (59%). A second check judged r²SCAN+rVV10's mean errors by pass marks that we fixed beforehand. Its measurements are mostly of small molecules, and its desorptions mostly of weakly bound ones, near 200 K. The 55 free-energy barriers to desorption from metals were 22% off, mostly too high, which passes, but is no better than guessing one value for all (rev-vdW-DF2 was 30% off, mostly too low, and misses). Without Au and Ag r²SCAN+rVV10's error is 32%, which would miss. The 31 on bare oxides and graphite were 18% off, which passes (rev-vdW-DF2 was 29% off, and misses). The 20 prefactors of desorption were 1.5 decades off, mostly too high, which only just passes, but is no better than guessing one value for all. The 16 free-energy barriers to a first reaction on metals were 26% off, mostly too low, which misses (rev-vdW-DF2 was 26% off, mostly too low, and misses). The 14 free-energy barriers to a layer's decomposition on metals were 51% off, mostly too high, which misses, and is no better than guessing one value for all (rev-vdW-DF2 was 50% off, and misses). The worst was four times too high, in a perfect layer that left its fragments no free site, and 3 more layers gave no value. The 10 chances that a precursor reacts at a collision were 4.2 decades off, too high in 8, which misses, and is no better than guessing one value for all (rev-vdW-DF2 was 4.0 decades off, too high in 8, and misses). About half of those references are our estimates from the dose that saturates a face, whereas the calculation is for its best site. The 12 chances that H₂ or CH₄ reacts at a collision with a metal were 1.6 decades off, too high in 12, which passes (rev-vdW-DF2 was 1.0 decades off, too high in 10, and passes). The 43 full layers' densities were 27% off, which misses. On metals the outcome was right for 42 of 43 molecules that react on heating, and 18 of 27 that leave whole, which misses. Another 5 of its slowest cases hadn't ended. No rate was checked for a precursor of Mo, Ru or Hf, on a native oxide, or for any precursor on a layer. These are calculated steps on ideal slabs, and no forecast of whether or where a film grows, even where the methods agree. A rule that we built on such steps called 22 of 50 published cases of selective deposition rightly (44%), where always saying “no selectivity” gets 25."], "members": [{"member": "bare Cu(111)", "r²SCAN+rVV10": 0.34, "rev-vdW-DF2": 0.41, "optB88-vdW": 0.57}, {"member": "bare Mo(110)", "r²SCAN+rVV10": -4.03, "rev-vdW-DF2": -3.72, "optB88-vdW": -3.1}, {"member": "bare Ru(0001)", "r²SCAN+rVV10": -1.72, "rev-vdW-DF2": -1.43, "optB88-vdW": -0.96}], "agreement": {"margin": 0.05, "all methods": {"on_each_member's_sign": {"agree": 3, "disagree": 0}, "on_each_pair's_order": {"agree": 3, "disagree": 0}}, "rev-vdW-DF2 against r²SCAN+rVV10": {"on_each_member's_sign": {"agree": 3, "disagree": 0}, "on_each_pair's_order": {"agree": 3, "disagree": 0}, "mean_difference": 0.223, "mean_absolute_difference_as_percent_of_the_mean_size": 11.0, "mean_absolute_difference_in_changes_between_members_as_percent_of_their_mean_size": 5.5}, "optB88-vdW against r²SCAN+rVV10": {"on_each_member's_sign": {"agree": 3, "disagree": 0}, "on_each_pair's_order": {"agree": 3, "disagree": 0}, "mean_difference": 0.64, "mean_absolute_difference_as_percent_of_the_mean_size": 31.5, "mean_absolute_difference_in_changes_between_members_as_percent_of_their_mean_size": 16.0}}}]}